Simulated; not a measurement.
{"formula": "Ca3P2S8", "space_group": "P-3m1", "property": "large polarons", "method": {"name": "r²SCAN, by Fröhlich's model and Feynman's solution of it, from the band masses, the Born charges and the vibrations at Γ", "program": "dft", "known_error": "In our tests on six simple semiconductors and halides, the electrons' coupling lay within 20% of the value that follows from measurements in five (listed by Devreese, arXiv:cond-mat/0004497) and was half of it in CuCl (whose measured phonon we took from memory), and holes, edges of d or f bands and compounds of Pb, Bi or Po weren't tested."}, "notes": ["The remaining notes are on the crystal's structure and ground state.", "The gap in r²SCAN is typically 20 to 30% too narrow, by our tests."], "values": {"electron_frohlich_coupling": null, "electron_polaron_binding_meV": null, "electron_polaron_mass_m_e": null, "hole_frohlich_coupling": null, "hole_polaron_binding_meV": null, "hole_polaron_mass_m_e": null, "mean_longitudinal_polar_phonon_meV": null}, "structure": {"cell": {"a": 6.496, "c": 7.945}, "sites": [["Ca", "1a", 0, 0, 0], ["Ca", "2d", "1/3", "2/3", 0.3892], ["P", "2d", "1/3", "2/3", 0.7971], ["S", "2d", "1/3", "2/3", 0.0472], ["S", "6i", 0.1672, 0.8328, 0.6949]], "relaxed_in": "r²SCAN", "starting_structure": "a guess, made by putting other elements into another crystal's structure, and relaxing or resizing it with learned potentials"}, "ground_state": {"method": "r²SCAN", "program": "dft", "energy_above_hull_meV_per_atom": 125, "magnetic_order": "none"}, "notes_on_the_results": {"notes": ["A vibration at Γ is imaginary, at 113i cm⁻¹, so the crystal would distort. That vibration's kinetic energy is 100% S. The model can't be solved with that vibration. ε∞, which doesn't depend on the vibrations, is 5.14."]}, "run_times": {"this_property": ["r²SCAN DFPT Γ-point phonons, permittivity and Born charges with their ground state (13 atoms, 72 k-points, further k-points of its own for the field's response): 54 s on 16 vCPUs (Intel Xeon).", "r²SCAN single point with band energies, 6 runs (13 atoms, 36 k-points): from 10 s (bands at 8 k-points) to 23 s (bands at 56 k-points) on 4 vCPUs (Intel Xeon), summing to 1.7 min.", "Together these used 21 vCPU-minutes."]}}